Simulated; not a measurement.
{"material": "amorphous SiO₂/largely crystalline HfO₂ with an oxide layer of 75% V and 25% Tc", "family": "dipole layers between amorphous silica and largely crystalline hafnia", "design": {"dopant": "Tc", "codopant": "V", "share": 75}, "added_cations_1e14_per_cm2": {"Tc": 1.81, "V": 5.44}, "method": "Learned potentials made this structure. NEP89 quenched the two films, and PET-MAD relaxed them, and then, with every mass set to 25 u, melted the middle of the stack at 5000 K, held it at 3200 K for 4.5 ps, cooled it to 1400 K in 9 ps and then to 100 K, and relaxed it. r²SCAN at 500 eV (PAW, Γ point, dipole correction) then relaxed it for up to 12 steps, towards 0.12 eV/Å. Atoms tagged 0 stayed where the potentials put them, and those tagged 2 moved as one body. The undoped stacks' and crystalline oxides' values were calculated beforehand in the DFT code, with the same PAW files. A threshold shift is the vacuum step of a blank, which is the same stack with a layer of HfO₂, less this stack's. In trials with Tc alone, no chain of bonds joined the silica to the hafnia in 8 of 11 cells. The shift of such a cell is that of two separate faces with the oxide between them, and not of a bonded gate stack.", "check_against_measurements": "This method missed its check: for six elements, differences between mean shifts were 0.32 V off, where 0.25 was allowed and predicting no change gives 0.44. That supports a large change's direction, and not its size. The other quantities are unchecked. No measured shift was compared for Tc. No measured shift was compared for V.", "limits": "There is no silicon channel, gate metal or fixed charge, and the layer was put at the interface by hand. The potentials have no explicit long-range electrostatics. PET-MAD's energies favour large dipoles more than r²SCAN's do, so it probably exaggerates differences between layers. The slab's free faces can set its gap. The melt's height is fixed by an assumed volume for each oxide, which the added thickness mostly repeats.", "note": "This is one small glass. Its step scatters from glass to glass by 0.6 to 1.2 V, depending on the layer, so only the mean of many is a prediction. A state's shares are as the DFT code divides it among the atoms, and another division would give other shares.", "zero_of_the_shifts": "The blank only adds HfO₂ to HfO₂, which should shift nothing, yet its vacuum step lies 0.26 ± 0.05 V from that of the stack with no layer, for an unknown cause. So the zero of these shifts is unsure by about that much, and those from the blank were mostly more negative than the measured ones. This layer's mean shift is negative from the blank and positive from the stack with no layer, so the calculation doesn't show which way it moves a threshold.", "r2SCAN": {"vacuum_step_hafnia_less_silica_eV": -0.606, "slab_gap_eV": 1.214, "highest_filled_state_shares": {"Si": 0.0, "O": 0.95, "Hf": 0.05, "V": 0.0, "Tc": 0.0}, "lowest_empty_state_shares": {"Si": 0.0, "O": 0.46, "Hf": 0.02, "V": 0.07, "Tc": 0.45}, "threshold_shift_V": -0.642, "largest_force_left_eV_per_angstrom": 0.627, "dopants": {"Tc": {"effective_coordination_number": 4.01, "oxygen_bond_angstrom": 1.736, "share_of_its_oxygens_on_Si": 0.11, "share_of_its_oxygens_on_Hf": 0.33}, "V": {"effective_coordination_number": 3.78, "oxygen_bond_angstrom": 1.712, "share_of_its_oxygens_on_Si": 0.23, "share_of_its_oxygens_on_Hf": 0.45}}, "Si_O_Si_bridges": 44, "oxygens_on_one_Si": 8, "O_O_bonds": 0}, "structure_from_the_learned_potentials": {"cell_angstrom": [10.5, 10.5, 31.0], "elements": "Si O O O O O O Si O Si O O Si O Si Si O O O O O O O Si O Si Si Si O Si O O Si O Si O O O Si Si O O O O O O Si Si O O O O O O Si Si O O O O O Si Si O O O O Si O Si O Si Hf O O Hf O O Hf Hf Hf O O Hf O O Hf O O O O O O Hf Hf O O Hf O O O O O O O O Hf O O Hf O O Hf Hf O O Hf O O O O O O Hf O Hf O O O Hf O O O Hf Hf Hf Hf O O O O O Hf Hf O V O O O O O O O O Tc V O O O O O O O V V O O V O Tc O O O V", "tags": "111010101010111010011001010101100011111010010110000111001101001101000001211112221112221121212212111211121112221221221211222121111212212121212222111111111111111111111111111111", "positions_angstrom": [[8.174, 3.56, 11.753], [4.51, 1.756, 12.072], [9.701, 4.918, 16.484], [4.388, 4.452, 6.32], [2.392, 7.612, 11.728], [7.135, 4.186, 6.252], [1.783, 1.924, 11.978], [8.097, 5.47, 6.628], [7.065, 2.51, 12.297], [2.338, 1.19, 6.064], [6.294, 1.283, 10.086], [5.652, 2.505, 7.697], [5.772, 7.386, 9.86], [7.118, 6.492, 10.082], [8.205, 6.566, 12.975], [0.326, 8.301, 8.689], [8.436, 9.568, 11.575], [5.387, 7.601, 8.297], [7.51, 8.94, 7.231], [9.638, 2.823, 11.736], [4.48, 7.934, 13.168], [2.685, 3.723, 8.032], [7.8, 0.941, 7.821], [0.694, 2.951, 11.282], [9.202, 10.196, 5.675], [6.061, 1.386, 11.713], [0.176, 9.542, 6.007], [3.764, 6.875, 12.094], [9.549, 5.746, 5.927], [3.147, 1.287, 11.349], [9.505, 7.238, 12.265], [5.148, 8.707, 6.035], [6.307, 1.23, 8.469], [0.181, 9.492, 7.621], [1.939, 9.0, 11.051], [8.305, 6.72, 18.315], [9.663, 8.153, 9.779], [4.614, 6.669, 10.75], [7.367, 5.091, 9.32], [5.132, 10.328, 6.292], [8.063, 5.045, 12.403], [1.743, 5.409, 6.092], [5.978, 4.854, 8.534], [3.456, 5.496, 12.881], [0.517, 6.892, 7.899], [3.358, 1.796, 9.816], [0.372, 0.524, 17.879], [0.481, 6.482, 6.325], [0.49, 7.967, 5.539], [2.345, 2.781, 5.606], [3.814, 0.568, 5.746], [6.079, 8.819, 10.526], [1.706, 8.698, 9.481], [1.091, 4.44, 11.831], [2.765, 4.144, 6.462], [6.256, 7.944, 6.967], [7.785, 3.832, 10.2], [1.582, 3.71, 14.64], [8.501, 5.274, 8.203], [6.264, 10.456, 12.485], [6.557, 0.323, 5.629], [7.849, 10.387, 6.56], [6.92, 9.106, 11.884], [0.511, 9.382, 11.706], [1.267, 0.123, 5.434], [0.934, 2.717, 9.684], [5.297, 0.058, 7.917], [2.272, 2.344, 8.777], [1.971, 1.234, 7.648], [5.749, 4.013, 7.143], [7.004, 6.656, 6.348], [9.664, 8.565, 11.357], [10.048, 2.214, 25.13], [1.183, 0.097, 19.265], [7.253, 4.004, 21.945], [0.768, 5.621, 21.442], [9.514, 6.064, 20.45], [3.65, 3.963, 25.557], [2.207, 7.462, 24.035], [4.798, 5.711, 25.123], [3.337, 4.289, 19.78], [3.39, 0.809, 17.809], [4.556, 0.976, 21.097], [10.046, 5.713, 25.139], [6.048, 5.712, 23.538], [6.09, 0.461, 25.504], [8.684, 3.662, 20.394], [1.806, 0.455, 21.81], [8.898, 7.465, 25.566], [9.418, 9.26, 20.84], [8.901, 0.47, 25.565], [7.362, 0.602, 21.875], [8.899, 3.962, 25.56], [4.796, 9.209, 25.129], [0.97, 9.179, 21.139], [0.797, 9.207, 23.554], [0.609, 9.708, 16.909], [8.24, 7.674, 20.183], [0.445, 7.904, 19.173], [0.841, 3.965, 25.503], [7.398, 7.151, 21.911], [8.136, 3.625, 14.8], [9.774, 1.783, 20.7], [3.325, 9.21, 23.741], [4.959, 9.387, 15.738], [2.902, 8.076, 17.793], [3.262, 0.368, 19.814], [8.577, 2.215, 23.741], [0.841, 0.464, 25.504], [7.463, 7.464, 24.032], [3.639, 2.49, 15.861], [3.649, 7.462, 25.556], [10.048, 9.213, 25.141], [5.906, 5.671, 21.4], [8.576, 9.216, 23.754], [3.322, 5.712, 23.74], [4.197, 7.708, 19.33], [0.804, 2.212, 23.548], [6.976, 4.871, 19.605], [7.288, 2.194, 19.861], [0.796, 5.716, 23.552], [3.328, 2.211, 23.747], [6.09, 3.968, 25.504], [6.012, 2.157, 21.477], [3.65, 0.46, 25.56], [8.404, 0.486, 20.072], [7.469, 9.392, 19.002], [6.821, 5.021, 16.824], [2.172, 4.101, 21.849], [7.464, 0.465, 24.037], [1.484, 7.444, 21.915], [8.575, 5.715, 23.751], [6.089, 7.458, 25.5], [10.212, 5.768, 18.333], [7.461, 3.965, 24.032], [1.033, 2.362, 21.425], [4.796, 2.212, 25.136], [9.725, 3.942, 18.804], [6.05, 2.218, 23.553], [6.185, 7.2, 19.844], [0.84, 7.464, 25.513], [6.051, 9.208, 23.547], [2.212, 3.961, 24.031], [2.213, 0.461, 24.033], [0.99, 1.775, 16.959], [1.8, 4.95, 13.375], [2.397, 8.999, 14.755], [8.265, 6.399, 14.577], [4.696, 5.681, 18.443], [9.344, 0.702, 18.261], [5.967, 0.858, 17.276], [2.42, 2.439, 19.929], [2.914, 8.946, 20.382], [4.849, 3.866, 21.07], [6.354, 9.461, 17.515], [8.253, 4.959, 15.651], [0.708, 6.906, 16.821], [3.797, 6.818, 15.605], [1.026, 6.208, 13.882], [2.201, 4.176, 17.34], [4.591, 3.049, 18.446], [5.872, 7.761, 17.489], [7.022, 7.695, 12.717], [1.985, 3.035, 16.23], [6.447, 5.845, 18.286], [3.01, 10.169, 11.343], [7.558, 9.546, 16.369], [1.205, 8.234, 17.661], [1.56, 5.4, 19.575], [3.916, 8.312, 14.87], [4.889, 9.642, 18.907], [10.158, 3.938, 21.75], [4.015, 6.254, 20.81], [4.541, 1.872, 17.276]]}, "structure_after_r2SCAN": {"cell_angstrom": [10.5, 10.5, 31.0], "elements": "Si O O O O O O Si O Si O O Si O Si Si O O O O O O O Si O Si Si Si O Si O O Si O Si O O O Si Si O O O O O O Si Si O O O O O O Si Si O O O O O Si Si O O O O Si O Si O Si Hf O O Hf O O Hf Hf Hf O O Hf O O Hf O O O O O O Hf Hf O O Hf O O O O O O O O Hf O O Hf O O Hf Hf O O Hf O O O O O O Hf O Hf O O O Hf O O O Hf Hf Hf Hf O O O O O Hf Hf O V O O O O O O O O Tc V O O O O O O O V V O O V O Tc O O O V", "tags": "111010101010111010011001010101100011111010010110000111001101001101000001211112221112221121212212111211121112221221221211222121111212212121212222111111111111111111111111111111", "positions_angstrom": [[8.205, 3.552, 11.78], [4.541, 1.717, 12.055], [10.4, 5.32, 16.59], [4.388, 4.452, 6.32], [2.402, 7.597, 11.758], [7.135, 4.186, 6.252], [1.803, 1.843, 11.962], [8.097, 5.47, 6.628], [7.104, 2.48, 12.312], [2.338, 1.19, 6.064], [6.324, 1.266, 10.089], [5.652, 2.505, 7.697], [5.772, 7.374, 9.86], [7.117, 6.482, 10.092], [8.331, 6.544, 13.008], [0.326, 8.301, 8.689], [8.467, 9.54, 11.609], [5.387, 7.601, 8.297], [7.51, 8.94, 7.231], [9.675, 2.833, 11.741], [4.599, 7.956, 13.037], [2.685, 3.723, 8.032], [7.8, 0.941, 7.821], [0.738, 2.913, 11.305], [9.202, 10.196, 5.675], [6.099, 1.353, 11.718], [0.176, 9.542, 6.007], [3.797, 6.886, 12.073], [9.549, 5.746, 5.927], [3.18, 1.244, 11.325], [9.573, 7.172, 12.171], [5.148, 8.707, 6.035], [6.307, 1.23, 8.469], [0.181, 9.492, 7.621], [1.959, 8.972, 11.049], [9.2, 6.926, 18.52], [9.646, 8.195, 9.755], [4.582, 6.651, 10.692], [7.37, 5.089, 9.325], [5.132, 10.328, 6.292], [8.091, 5.004, 12.512], [1.743, 5.409, 6.092], [5.978, 4.854, 8.534], [3.553, 5.519, 12.905], [0.517, 6.892, 7.899], [3.369, 1.787, 9.803], [1.294, 0.698, 18.168], [0.481, 6.482, 6.325], [0.49, 7.967, 5.539], [2.345, 2.781, 5.606], [3.814, 0.568, 5.746], [6.106, 8.776, 10.576], [1.711, 8.662, 9.483], [1.212, 4.356, 11.908], [2.765, 4.144, 6.462], [6.256, 7.944, 6.967], [7.796, 3.86, 10.24], [2.061, 3.614, 14.69], [8.501, 5.274, 8.203], [6.305, 10.431, 12.501], [6.557, 0.323, 5.629], [7.849, 10.387, 6.56], [6.959, 9.066, 11.927], [0.535, 9.369, 11.697], [1.267, 0.123, 5.434], [0.95, 2.719, 9.698], [5.297, 0.058, 7.917], [2.272, 2.344, 8.777], [1.971, 1.234, 7.648], [5.749, 4.013, 7.143], [7.004, 6.656, 6.348], [9.691, 8.551, 11.34], [11.086, 2.474, 25.381], [2.121, 0.337, 19.556], [8.288, 4.263, 22.178], [1.758, 5.878, 21.657], [10.496, 6.232, 20.598], [4.688, 4.222, 25.808], [3.245, 7.721, 24.286], [5.836, 5.97, 25.374], [4.345, 4.55, 20.135], [4.224, 1.101, 18.067], [5.554, 1.271, 21.354], [11.084, 5.973, 25.39], [7.086, 5.972, 23.789], [7.128, 0.72, 25.755], [9.698, 3.909, 20.608], [2.831, 0.719, 22.062], [9.936, 7.724, 25.816], [10.428, 9.462, 21.062], [9.939, 0.73, 25.816], [8.384, 0.854, 22.142], [9.937, 4.221, 25.811], [5.835, 9.468, 25.38], [1.97, 9.451, 21.439], [1.835, 9.466, 23.804], [1.568, 9.913, 17.184], [9.277, 7.872, 20.395], [1.354, 8.05, 19.288], [1.879, 4.224, 25.754], [8.452, 7.381, 22.123], [8.92, 3.741, 15.031], [10.799, 2.038, 20.944], [4.363, 9.47, 23.992], [5.705, 9.466, 15.316], [3.877, 8.216, 18.082], [4.234, 0.646, 20.102], [9.615, 2.474, 23.992], [1.879, 0.723, 25.754], [8.501, 7.723, 24.283], [4.343, 2.818, 16.106], [4.688, 7.721, 25.807], [11.086, 9.472, 25.391], [6.929, 5.937, 21.68], [9.614, 9.475, 24.005], [4.36, 5.971, 23.991], [5.182, 7.981, 19.604], [1.842, 2.472, 23.799], [7.922, 5.045, 19.842], [8.301, 2.416, 20.115], [1.834, 5.976, 23.802], [4.366, 2.47, 23.998], [7.129, 4.228, 25.755], [7.037, 2.411, 21.74], [4.688, 0.719, 25.811], [9.443, 0.734, 20.388], [8.417, 9.667, 19.275], [7.67, 5.22, 17.083], [3.193, 4.383, 22.087], [8.502, 0.724, 24.288], [2.451, 7.69, 22.136], [9.613, 5.974, 24.001], [7.128, 7.718, 25.75], [11.189, 5.925, 18.432], [8.499, 4.224, 24.282], [2.042, 2.626, 21.699], [5.834, 2.471, 25.387], [10.653, 4.136, 18.947], [7.088, 2.478, 23.804], [7.211, 7.464, 20.038], [1.878, 7.723, 25.764], [7.089, 9.467, 23.797], [3.25, 4.221, 24.282], [3.251, 0.72, 24.284], [1.835, 1.966, 17.231], [1.969, 4.862, 13.427], [3.087, 8.686, 15.287], [8.598, 6.47, 14.595], [5.678, 6.013, 18.714], [10.257, 0.877, 18.513], [6.735, 1.093, 17.39], [3.414, 2.697, 20.202], [3.874, 9.205, 20.646], [5.874, 4.128, 21.358], [7.312, 9.833, 17.858], [8.946, 5.149, 15.772], [1.68, 7.085, 16.96], [5.021, 6.795, 15.636], [1.121, 6.051, 13.981], [2.533, 4.551, 17.258], [5.406, 3.36, 18.614], [6.713, 8.231, 17.628], [7.127, 7.669, 12.795], [2.619, 3.235, 16.336], [7.445, 6.059, 18.568], [3.053, 10.128, 11.303], [8.421, 9.934, 16.614], [2.188, 8.397, 17.825], [2.568, 5.592, 19.804], [4.642, 8.225, 14.869], [5.824, 9.972, 19.206], [11.175, 4.187, 21.972], [5.043, 6.54, 21.106], [5.305, 2.174, 17.455]]}, "run_times": ["melt and quench of 2 cells with the learned potential PET-MAD, 64 runs (174 atoms): 2,580 to 5,944 s each on 4 vCPUs (AMD EPYC, Intel Xeon).", "r²SCAN relaxation, 127 runs (174 atoms): 127 to 1,290 s each on 16 vCPUs (AMD EPYC, Intel Xeon).", "HSE06 single point, 4 runs (174 atoms): 1,443 to 2,003 s each on 16 vCPUs (Intel Xeon)."]}